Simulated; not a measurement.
{"formula": "Ni9Pt2Sb", "space_group": "P4/mmm", "property": "plasma frequency and Fermi velocity", "method": {"name": "r²SCAN", "program": "The DFT code and BoltzTraP2 26.3.1", "known_error": "In our tests on 28 metals, its plasma frequencies missed the measured ones by 13% in the median and were mostly too high, most of all in the magnets Fe and FeSn, at 1.7 and 2.6 times the measured."}, "notes": ["BoltzTraP2 interpolated the bands from 889 irreducible k-points. The sums over the Fermi surface are at 300 K, without spin–orbit coupling. The plasma frequency is Drude's, unscreened. All electrons are taken to have one mean free path λ, which isn't calculated. Correlations that make electrons heavier are left out.", "These are the figures of the magnetic order that is given, and can change much with that order.", "The remaining notes are on the crystal's structure and ground state.", "r²SCAN can give a metal moments that are too large, or that the real one lacks, and can choose the wrong order."], "caution": "The crystal's structure or ground state is in some doubt; see the notes after the results.", "structure": {"cell": {"a": 3.656, "c": 10.872}, "sites": [["Ni", "1a", 0, 0, 0], ["Ni", "2e", 0, 0.5, 0.5], ["Ni", "2g", 0, 0, 0.3341], ["Ni", "4i", 0, 0.5, 0.1704], ["Pt", "2h", 0.5, 0.5, 0.3371], ["Sb", "1c", 0.5, 0.5, 0]], "relaxed_in": "r²SCAN", "starting_structure": "a calculated one from the Alexandria database"}, "values": {"plasma_frequency_eV": 4.53, "rms_fermi_velocity_1e5_m_per_s": 2.9, "resistivity_times_mean_free_path_1e-16_ohm_m2": 9.83, "lowest_plasma_frequency_eV": 4.13, "highest_plasma_frequency_eV": 4.73, "resistivity_times_mean_free_path_along_best_axis_1e-16_ohm_m2": 8.7, "resistivity_times_mean_free_path_along_worst_axis_1e-16_ohm_m2": 13.3, "spin_polarisation_of_current_percent": 56}, "ground_state": {"method": "r²SCAN", "program": "dft", "energy_above_hull_meV_per_atom": 36, "magnetic_order": "ferromagnetic", "kind_of_order_is_decided_in_this_method": false}, "notes_on_the_results": {"notes": ["The plasma frequency is 4.73 eV in the ab plane and 4.13 along c, with a root mean square of 4.53.", "The resistivity times λ is 8.70 × 10⁻¹⁶ Ω m² in the ab plane and 13.3 along c, with a harmonic mean of 9.83.", "The mean plasma frequency is 4.01 eV for the majority spin and 2.12 eV for the minority spin, which add in squares. In these sums the two spins have 0.19 and 0.95 states per eV and atom, with root-mean-square velocities of 6.28 and 1.48 × 10⁵ m/s. With one relaxation time, the current's spin polarisation is 56%, in favour of the majority spin.", "The remaining notes are on the crystal's structure and ground state.", "The magnetic order is undecided, since the lowest states are too close to rank with confidence."]}, "run_times": {"this_property": ["r²SCAN single point with band energies, 10 runs (12 atoms, 784 k-points, spin-polarised): from 20 s (bands at 178 k-points) to 78 s (bands at 320 k-points) on 16 vCPUs, summing to 5.9 min.", "BoltzTraP2, band interpolation and Boltzmann transport, 4 runs (12 atoms, 23 bands): from 14 s (140 irreducible k-points) to 29 s (889 irreducible k-points) on 4 vCPUs (Intel Xeon), summing to 82 s.", "Together these used 1.7 vCPU-hours."]}}